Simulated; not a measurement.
{"material": "amorphous Co₆₁Cr₂₆Zr₁₃", "nominal_atomic_percent": {"Co": 61.0, "Cr": 26.0, "Zr": 13.0}, "how_its_cells_were_made": "The learned potential PET-OMat-S 1.0 cooled 4 melts of about 100 atoms (starting temperature 1600 to 1800 K) at 13 to 14 K/ps, with its pressure corrected to DFT's, to 45% of their starting temperature, and then to 300 K in a few ps. VASP, in r²SCAN at one k-point, with collinear spin from a ferromagnetic start, then relaxed each glass's atoms and volume at 0 K. So fast a quench leaves more disorder than a real glass has, and the composition may really crystallise or unmix.", "cell": "Number 1 of 4. One cell's values scatter about the glass's.", "atoms_in_the_cell": {"Co": 60, "Cr": 26, "Zr": 13}, "structure": {"method": "A learned potential's quench, relaxed in r²SCAN by VASP.", "cubic_cell_side_angstrom": 10.886, "positions_angstrom": {"Co": [[7.09, 6.96, 3.01], [9.16, 0.26, 8.59], [3.48, 2.68, 0.02], [3.86, 0.97, 9.23], [5.79, 7.45, 8.84], [9.9, 1.81, 4.34], [5.16, 8.01, 1.76], [10.88, 0.13, 10.52], [3.99, 5.1, 4.64], [6.59, 8.86, 10.65], [1.8, 10.58, 2.07], [2.01, 7.38, 10.32], [0.27, 5.63, 6.03], [5.61, 8.54, 6.75], [5.24, 2.87, 1.59], [5.0, 4.53, 0.06], [4.14, 9.8, 3.08], [7.06, 10.66, 6.9], [7.75, 3.8, 0.24], [0.15, 9.62, 3.92], [2.21, 9.74, 10.48], [1.27, 5.97, 1.52], [7.1, 0.28, 9.74], [10.18, 4.34, 4.02], [9.27, 4.38, 9.57], [7.43, 10.62, 1.29], [1.81, 10.71, 5.98], [7.25, 6.52, 6.66], [2.82, 2.97, 4.58], [2.87, 8.45, 1.48], [3.28, 1.56, 2.39], [8.95, 9.74, 10.6], [5.4, 9.95, 8.86], [9.68, 6.34, 8.14], [6.41, 5.45, 4.75], [8.69, 7.06, 10.26], [4.41, 10.84, 6.97], [1.28, 0.86, 4.08], [8.23, 1.73, 6.53], [3.41, 2.07, 6.86], [1.97, 1.09, 0.25], [9.36, 3.07, 2.23], [7.93, 2.55, 8.69], [1.47, 6.54, 8.05], [8.88, 1.65, 10.72], [1.58, 4.89, 4.19], [6.01, 1.48, 5.51], [6.05, 2.3, 10.34], [5.09, 5.64, 2.58], [2.06, 2.75, 8.87], [10.25, 2.26, 8.56], [2.25, 4.74, 10.27], [6.6, 9.33, 2.92], [2.88, 6.58, 3.09], [4.32, 8.27, 10.43], [0.28, 6.88, 3.87], [8.7, 6.01, 4.45], [5.59, 0.9, 3.11], [3.56, 9.2, 5.48], [8.14, 8.21, 1.34]], "Cr": [[2.16, 8.73, 3.78], [7.11, 4.42, 2.56], [3.65, 6.27, 0.77], [4.34, 3.51, 8.75], [0.49, 4.44, 8.24], [7.36, 1.92, 1.84], [5.68, 10.12, 4.95], [2.55, 6.81, 5.63], [7.56, 8.54, 5.23], [3.85, 5.99, 9.01], [7.79, 2.99, 4.38], [0.92, 2.81, 2.78], [5.83, 1.71, 7.95], [3.1, 4.18, 2.1], [3.67, 0.7, 4.71], [0.99, 8.43, 6.18], [5.13, 3.19, 3.91], [9.63, 7.62, 6.04], [4.96, 7.54, 4.32], [4.82, 6.21, 6.8], [2.68, 4.52, 6.87], [6.52, 6.37, 0.55], [5.6, 3.8, 6.44], [0.08, 6.07, 10.22], [9.14, 8.43, 3.47], [7.92, 0.27, 4.11]], "Zr": [[8.86, 4.36, 6.66], [9.9, 10.52, 6.11], [3.18, 8.63, 8.05], [4.69, 10.79, 0.67], [1.4, 0.45, 8.3], [0.0, 8.63, 8.93], [9.42, 5.69, 1.71], [0.69, 2.63, 6.07], [0.28, 3.22, 0.11], [10.01, 0.44, 2.07], [0.13, 8.39, 1.28], [7.94, 8.62, 8.23], [6.78, 5.07, 8.88]]}}, "density": {"method": "The volume that VASP's r²SCAN gave after the learned potential's quench.", "known_error": "Against 31 measured amorphous metals it was 3% high on average, and its root-mean-square error in a change was 9%.", "g_per_cm3": 7.82}}